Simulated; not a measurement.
{"formula": "FrFeMo2O8", "space_group": "P-3", "property": "altermagnetism and spin splitting", "method": {"name": "r²SCAN+U (U = 2.5 eV on Fe and 2.7 eV on Mo)", "program": "dft", "known_error": "Its classing of a given order agreed with a second analysis for all 137 antiferromagnets in our tests, so it is as sure as the calculated order and structure."}, "notes": ["These values belong to the calculated collinear order, which may well not be the real one, and another order would have others.", "The values leave out spin–orbit coupling.", "The remaining notes are on the crystal's structure and ground state.", "Nearly all the compounds of Fr from which the hull is built are copies of like elements' compounds, so a missing competing phase is likelier than usual.", "In our tests on oxides, the gap in r²SCAN with a U missed measured ones by 0.5 eV on average, and was about as often too wide as too narrow.", "r²SCAN+U can choose the wrong magnetic order, or give one to a crystal that really has none."], "structure": {"cell": {"a": 5.569, "c": 8.487}, "sites": [["Fr", "1a", 0, 0, 0], ["Fe", "1b", 0, 0, 0.5], ["Mo", "2d", "1/3", "2/3", 0.3002], ["O", "2d", "1/3", "2/3", 0.0968], ["O", "6g", 0.0871, 0.3254, 0.3628]], "relaxed_in": "r²SCAN+U (U = 2.5 eV on Fe and 2.7 eV on Mo)", "starting_structure": "a guess, made by putting other elements into another crystal's structure, with its cell estimated from like compounds, by learned potentials and a fit to DFT's volumes"}, "values": {"is_altermagnet": false, "largest_spin_moment_within_a_sphere_μB": 4.05}, "ground_state": {"method": "r²SCAN+U", "program": "dft", "energy_above_hull_meV_per_atom": 0, "magnetic_order": "antiferromagnetic"}, "notes_on_the_results": {"notes": ["In the calculated order, spins are opposed in 2/3 of the Fe–Fe pairs at 5.57 Å. The real crystal's pattern can be another.", "It isn't an altermagnet, since a translation takes one spin's atoms to the other's, which makes the two spins' bands the same at every k-point. None of the orders that were searched is one."]}}